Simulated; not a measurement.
{"formula": "Cu2MnHfS4", "space_group": "I-42m", "property": "magnetocrystalline anisotropy and orbital moments", "method": {"name": "r²SCAN with spin–orbit coupling, in the projected form, by second variation", "program": "dft", "known_error": "On insulators with first-row d³ or high-spin d⁵ ions in our tests, it missed the measured anisotropy by up to 0.35 meV per magnetic atom. On eight of those in the DFT code, second variation missed by up to 0.13 meV, which was half of that crystal's measured value, and gave the wrong sign for one with a tiny anisotropy. r²SCAN has no unique form for spins that can tilt. On 60 random magnets with small cells, in the DFT code but with older PAW data and coarser k-meshes, the spin–orbit part in its multicollinear form, which we trust less, differed from the projected form's by a median of 21%, and had the other sign for 6. In the projected form, second variation came within 10% of self-consistent runs for 56 of the 58 of those that had both."}, "notes": ["These values belong to the calculated collinear order, which may well not be the real one, and another order would have others.", "With so heavy an element, second variation can be a third off a self-consistent result.", "The anisotropy is for 0 K, and includes the dipolar energy. We haven't tested the orbital moments against measurements.", "The remaining notes are on the crystal's structure and ground state.", "r²SCAN can choose the wrong magnetic order, or give one to a crystal that really has none."], "caution": "The crystal's structure or ground state is in some doubt; see the notes after the results.", "values": {"anisotropy_constant_MJ_per_m3": 0.16, "anisotropy_energy_meV_per_magnetic_atom": 0.17, "easy_axis": "c", "hard_axis": "[1 −1 0]", "direction_is_clear_of_the_known_error": false, "orbital_moments_μB": {"spins along c": {"Mn": 0.005}, "spins along [110]": {"Mn": 0.005}}}, "structure": {"cell": {"a": 5.499, "c": 10.683}, "sites": [["Cu", "4d", 0, 0.5, 0.25], ["Mn", "2a", 0, 0, 0], ["Hf", "2b", 0, 0, 0.5], ["S", "8i", 0.2499, 0.2499, 0.1326]], "relaxed_in": "r²SCAN", "starting_structure": "a calculated one from the Alexandria database"}, "ground_state": {"method": "r²SCAN", "program": "dft", "energy_above_hull_meV_per_atom": 62, "magnetic_order": "antiferromagnetic"}, "notes_on_the_results": {"notes": ["In the calculated order, spins are opposed in all of the Mn–Mn pairs at 5.50 Å and in half at 6.61 Å. The real crystal's pattern can be another.", "Spin–orbit coupling is added to the collinear state by second variation. In r²SCAN the spin moments within atomic spheres are Mn ±4.14 μB. Without spin–orbit coupling, and on a rough k-mesh, the gap is about 1.7 eV.", "The easiest direction comes out as c. Spins along [110] cost 0.166 meV per magnetic atom more, and along [1 −1 0], the hardest, 0.178. The barrier between the first two is K = 0.165 MJ/m³, to within about 0.001 from the k-points and their smearing. In our tests on insulators semilocal functionals have missed by as much as this K, so which direction is easiest is in some doubt. The order has less symmetry than the crystal, and this is for the domain whose spins are reversed by the shortest step along [1 −1 1] and kept by that along [111].", "In meV per magnetic atom, the energy along [110] less that along c is made of +0.157 from spin–orbit coupling in second variation and +0.010 from the dipolar fields between the atoms (without a sample's shape). Half the change in each element's spin–orbit energy is Cu −0.015, Mn +0.060, Hf +0.114, S −0.001. That splits what two elements cause together equally between them, and would add up to the first part if second order were exact.", "Orbital moments are means over a site's atoms, projected on orthogonalised (Löwdin) atomic orbitals, in second variation, and positive where parallel to the atom's spin.", "The dipolar part is summed over the spin density of the run without spin–orbit coupling. It leaves out each atom's field on itself, taking an atom to be all the points that lie nearest to it.", "In its projected form, r²SCAN sees the spin density only along the direction that is being tested, so a tilt of the spins away from that direction has no exchange field.", "The finest k-mesh has 360 points, with a smearing of 0.05 eV. The directions are compared by their free energies at that smearing. The PAW data and the cutoff, of 528 eV, are the defaults of the DFT code.", "The remaining notes are on the crystal's structure and ground state.", "Without a U, the gap in r²SCAN of a compound with moments on an open d shell can be several times too narrow."]}, "run_times": {"this_property": ["r²SCAN single point (16 atoms, 45 k-points, spin-polarised): 32 s on 4 vCPUs (Intel Xeon).", "NumPy and SciPy, dipolar sum over the spin density: 13 s on 4 vCPUs (Intel Xeon).", "r²SCAN single point with force-theorem magnetic anisotropy, continued from the converged state (16 atoms, 45 k-points, 360-point k-mesh for the non-self-consistent bands, spin-polarised): 4.2 min on 4 vCPUs (Intel Xeon).", "Together these used 20 vCPU-minutes."]}}